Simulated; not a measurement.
{"series": "SiI2N(C(CH3)(NCH3))(CH3)* → Me-amd* + SiI2* (Me-amd is N,N'-dimethylacetamidinate, C4H9N2), on the clean faces of conductors", "what_changes": "the face", "about": "These values are gathered from the members' own records, and the series may have further members that aren't given here. A pair of members is compared in the methods that have both. The methods disagree on it if two put it in opposite orders, each by more than any stated margin, and it's otherwise too close to tell if one is within that margin. Signs are counted likewise. A percentage is null where the mean size is within the margin. Agreement between methods doesn't show that they're right.", "quantities": [{"quantity": "the reaction's energy, in eV", "methods_and_checks": ["Plane-wave PAW DFT. rev-vdW-DF2 made the structures and vibrations, from starts that learned potentials proposed, and r²SCAN+rVV10, optB88-vdW and RPBE are single points on those structures. optB88-vdW is close kin to rev-vdW-DF2, so their agreement shows little, and RPBE has no dispersion, so it binds large fragments too weakly. A star marks what is adsorbed. Each fragment is alone in its cell on a clean face, where a film that grows is crowded and rough. Energies are electronic, with no zero-point energy unless they say so. Against 9 binding energies of H, O and small molecules on Ru, Rh and Ir, derived from measurements, the mean absolute error was 0.33 eV (29% of the mean size) in rev-vdW-DF2, 0.49 (43%) in r²SCAN+rVV10, 0.33 (29%) in optB88-vdW and 0.29 (25%) in RPBE. In rev-vdW-DF2, all of them were too strong. RPBE's error is mostly that of NH₃ and two alkanes, which it binds too weakly or not at all. In rev-vdW-DF2, 7 differences between them of over 0.2 eV (0.61 on average) were 25% off, and 100% had the right sign. So rev-vdW-DF2 missed our pass mark (0.2 eV and 25%, with differences under 50% off and 85% right in sign). Trends between faces are barely tested. No measured case had a halogen, a precursor or a large ligand, or was on Mo or a compound."], "members": [{"member": "CoSi(100)", "rev-vdW-DF2": -0.86, "r²SCAN+rVV10": -0.84, "optB88-vdW": -0.87, "RPBE": -1.17}, {"member": "CoSi₂(110)", "rev-vdW-DF2": -0.2, "r²SCAN+rVV10": -0.2, "optB88-vdW": -0.11, "RPBE": -0.34}, {"member": "CoSi₂(111)", "rev-vdW-DF2": 0.21, "r²SCAN+rVV10": 0.06, "optB88-vdW": 0.29, "RPBE": -0.08}, {"member": "CsCl-type RuSi(110)", "rev-vdW-DF2": 0.27, "r²SCAN+rVV10": 0.39, "optB88-vdW": 0.48, "RPBE": 0.47}, {"member": "IrSi(011)", "rev-vdW-DF2": -0.4, "r²SCAN+rVV10": -0.48, "optB88-vdW": -0.34, "RPBE": -0.73}, {"member": "MnP-type RhSi(011)", "rev-vdW-DF2": -0.25, "r²SCAN+rVV10": -0.25, "optB88-vdW": -0.28, "RPBE": -0.63}, {"member": "NiSi(010)", "rev-vdW-DF2": -0.83, "r²SCAN+rVV10": -0.97, "optB88-vdW": -0.79, "RPBE": -1.18}, {"member": "NiSi(111)", "note": "SiI2* moves an atom of the slab by 0.88 Å, so it doesn't simply lie on the face as that was cut. ", "rev-vdW-DF2": -0.39, "r²SCAN+rVV10": -0.67, "optB88-vdW": -0.3, "RPBE": -0.79}, {"member": "δ-Ni₂Si(100)", "note": "SiI2* is 0.12 eV higher in rev-vdW-DF2 in the lowest pose found with no bond past the usual limit.", "rev-vdW-DF2": -0.5, "r²SCAN+rVV10": -0.44, "optB88-vdW": -0.43, "RPBE": -0.41}], "agreement": {"margin": 0.05, "all methods but RPBE": {"on_each_member's_sign": {"agree": 9, "disagree": 0}, "on_each_pair's_order": {"agree": 30, "disagree": 2, "too_close_to_tell": 4}}, "all methods": {"on_each_member's_sign": {"agree": 8, "disagree": 1}, "on_each_pair's_order": {"agree": 29, "disagree": 4, "too_close_to_tell": 3}}, "r²SCAN+rVV10 against rev-vdW-DF2": {"on_each_member's_sign": {"agree": 9, "disagree": 0}, "on_each_pair's_order": {"agree": 31, "disagree": 1, "too_close_to_tell": 4}, "mean_difference": -0.05, "mean_absolute_difference_as_percent_of_the_mean_size": 21.7, "mean_absolute_difference_in_changes_between_members_as_percent_of_their_mean_size": 31.3}, "optB88-vdW against rev-vdW-DF2": {"on_each_member's_sign": {"agree": 9, "disagree": 0}, "on_each_pair's_order": {"agree": 32, "disagree": 0, "too_close_to_tell": 4}, "mean_difference": 0.0667, "mean_absolute_difference_as_percent_of_the_mean_size": 17.4, "mean_absolute_difference_in_changes_between_members_as_percent_of_their_mean_size": 16.4}, "RPBE against rev-vdW-DF2": {"on_each_member's_sign": {"agree": 8, "disagree": 1}, "on_each_pair's_order": {"agree": 30, "disagree": 3, "too_close_to_tell": 3}, "mean_difference": -0.212, "mean_absolute_difference_as_percent_of_the_mean_size": 63.7, "mean_absolute_difference_in_changes_between_members_as_percent_of_their_mean_size": 50.9}}}, {"quantity": "the barrier, as the rise from the reactants to the highest of them, the top and the products, in eV", "methods_and_checks": ["Plane-wave PAW DFT. rev-vdW-DF2 made the structures and vibrations, from starts that learned potentials proposed, and r²SCAN+rVV10, optB88-vdW and RPBE are single points on those structures. optB88-vdW is close kin to rev-vdW-DF2, so their agreement shows little, and RPBE has no dispersion, so it binds large fragments too weakly. A star marks what is adsorbed. Each fragment is alone in its cell on a clean face, where a film that grows is crowded and rough. Energies are electronic, with no zero-point energy unless they say so. Against 15 barriers of small molecules on Ru, Rh, Ir and NiAl, derived from measurements (three are those of functionals that match molecular beams, one of them RPBE), the mean absolute error was 0.41 eV (46% of the mean size) in rev-vdW-DF2, 0.50 (55%) in r²SCAN+rVV10, 0.35 (39%) in optB88-vdW and 0.16 (18%) in RPBE. On average rev-vdW-DF2 put the 7 from the gas 0.56 eV (77%) too low, the 5 splittings on the surface 0.29 eV (31%) too low and the 3 recombinations 0.28 eV (22%) too high. In rev-vdW-DF2, 29 differences between them of over 0.2 eV (0.87 on average) were 58% off, and 86% had the right sign. So rev-vdW-DF2 missed our pass mark (0.2 eV and 25%, with differences under 50% off and 85% right in sign). RPBE met it. Trends between faces are barely tested. No measured case had a halogen, a precursor or a large ligand, or was on Mo or a silicide."], "members": [{"member": "CoSi(100)", "note": "Further bonds part past its top.", "rev-vdW-DF2": 0.13, "r²SCAN+rVV10": 0.16, "optB88-vdW": 0.12, "RPBE": 0.1}, {"member": "CoSi₂(110)", "rev-vdW-DF2": 0.47, "r²SCAN+rVV10": 0.45, "optB88-vdW": 0.5, "RPBE": 0.49}, {"member": "CoSi₂(111)", "rev-vdW-DF2": 0.66, "r²SCAN+rVV10": 0.62, "optB88-vdW": 0.72, "RPBE": 0.72}, {"member": "CsCl-type RuSi(110)", "note": "Further bonds part past its top.", "rev-vdW-DF2": 0.44, "r²SCAN+rVV10": 0.56, "optB88-vdW": 0.49, "RPBE": 0.55}, {"member": "IrSi(011)", "rev-vdW-DF2": 0.52, "r²SCAN+rVV10": 0.65, "optB88-vdW": 0.6, "RPBE": 0.73}, {"member": "MnP-type RhSi(011)", "rev-vdW-DF2": 0.58, "r²SCAN+rVV10": 0.69, "optB88-vdW": 0.55, "RPBE": 0.53}, {"member": "NiSi(010)", "rev-vdW-DF2": 1.03, "r²SCAN+rVV10": 1.23, "optB88-vdW": 1.0, "RPBE": 0.98}, {"member": "NiSi(111)", "note": "On the lowest proposed path DFT couldn't converge this step's saddle, so the barrier is only an estimate, which may be too high or too low. SiI2* moves an atom of the slab by 0.88 Å, so it doesn't simply lie on the face as that was cut. ", "rev-vdW-DF2": 0.46, "r²SCAN+rVV10": 0.56, "optB88-vdW": 0.46, "RPBE": 0.5}, {"member": "NiSi₂(111)", "rev-vdW-DF2": 0.7, "r²SCAN+rVV10": 0.78, "optB88-vdW": 0.65, "RPBE": 0.6}, {"member": "ScSi(010)", "note": "On the lowest proposed path DFT couldn't converge this step's saddle, so the barrier is only an estimate, which may be too high or too low. Further bonds part past its top. ", "rev-vdW-DF2": 0.0, "r²SCAN+rVV10": 0.0, "optB88-vdW": 0.0, "RPBE": 0.0}, {"member": "δ-Ni₂Si(100)", "note": "SiI2* is 0.12 eV higher in rev-vdW-DF2 in the lowest pose found with no bond past the usual limit. ", "rev-vdW-DF2": 0.21, "r²SCAN+rVV10": 0.26, "optB88-vdW": 0.21, "RPBE": 0.18}], "agreement": {"margin": 0.05, "all methods but RPBE": {"on_each_member's_sign": {"agree": 10, "disagree": 0, "too_close_to_tell": 1}, "on_each_pair's_order": {"agree": 45, "disagree": 2, "too_close_to_tell": 8}}, "all methods": {"on_each_member's_sign": {"agree": 10, "disagree": 0, "too_close_to_tell": 1}, "on_each_pair's_order": {"agree": 42, "disagree": 4, "too_close_to_tell": 9}}, "r²SCAN+rVV10 against rev-vdW-DF2": {"on_each_member's_sign": {"agree": 10, "disagree": 0, "too_close_to_tell": 1}, "on_each_pair's_order": {"agree": 47, "disagree": 1, "too_close_to_tell": 7}, "mean_difference": 0.0691, "mean_absolute_difference_as_percent_of_the_mean_size": 16.9, "mean_absolute_difference_in_changes_between_members_as_percent_of_their_mean_size": 26.0}, "optB88-vdW against rev-vdW-DF2": {"on_each_member's_sign": {"agree": 10, "disagree": 0, "too_close_to_tell": 1}, "on_each_pair's_order": {"agree": 47, "disagree": 0, "too_close_to_tell": 8}, "mean_difference": 0.00909, "mean_absolute_difference_as_percent_of_the_mean_size": 6.5, "mean_absolute_difference_in_changes_between_members_as_percent_of_their_mean_size": 14.6}, "RPBE against rev-vdW-DF2": {"on_each_member's_sign": {"agree": 10, "disagree": 0, "too_close_to_tell": 1}, "on_each_pair's_order": {"agree": 43, "disagree": 2, "too_close_to_tell": 10}, "mean_difference": 0.0164, "mean_absolute_difference_as_percent_of_the_mean_size": 13.5, "mean_absolute_difference_in_changes_between_members_as_percent_of_their_mean_size": 29.7}}}]}